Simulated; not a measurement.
{"material": "VCoSi on AlAs(110)", "family": "metallic compounds on III–V and II–VI semiconductors", "design": {"semiconductor": "AlAs", "face": "(110)", "contact": "VCoSi"}, "name": "VCoSi on AlAs(110)", "semiconductor": "AlAs", "semiconductor_face": "(110)", "contact": "VCoSi", "contact_structure": "relaxed from COD 8102916", "contact_space_group": "Pnma", "spin": "none, so any magnetic order is left out", "terminating_element": null, "segregated_element": null, "method": "Periodic cells of alternating semiconductor and contact, each with two interfaces and its own orientation of the contact, which takes the strain. The learned potential PET-MAD chose each cell's endings and arrangement. Our DFT code then relaxed all but the semiconductor's middle in r²SCAN (PAW, 480 eV). A barrier joins r²SCAN's Fermi level to the bulk's HSE06 band edges through the electrostatic potential in that middle, with spin–orbit coupling in the valence edge. It and the interface energy are means of the cell's two interfaces. The interface energy is against the bulk semiconductor and the strained contact, whose strain energy is the learned potential's, at the chemical potentials given, which are in the middle of any range that is left free, and against the pure element for any added atoms. That with no reservoir has each cell at the potentials that favour it least, of those that the two crystals allow. A relaxation has settled once its forces are under 0.12 eV/Å and the next step promises under 0.03 eV, or once they are under 0.35 eV/Å and two steps have gained under 0.03 eV.", "check_against_measurements": {"summary": "This method failed its comparison with measurements on such contacts. Against 47 published barriers of cleanly laid contacts on III–V crystals, nearly all pure metals and two on an antimony-covered face, it was 0.30 eV off (root mean square), and 0.19 eV too low on average. The difference between two contacts on one crystal was 0.22 eV off, which is worse than the 0.17 eV of predicting none, though the difference between two semiconductors under one metal did beat that. These compounds, the ordered alloys and interface energies are unchecked. So these values are this method's, and aren't known to be a real contact's.", "properties": {}}, "notes": ["arsenic's chemical potential is against its layers as r²SCAN relaxed them, which lie much further apart than in grey arsenic", "every interface is clean and at 0 K; the search lets the outer 3 to 4 Å of each crystal mix, which for a reactive metal can take up most or all of the contact, as that may be only 11 Å thick", "the search is short and can miss the lowest arrangement, and the barriers have no image lowering or band bending", "the k-mesh is shifted to leave out the zone's centre, so states at a band's very edge aren't sampled; a negative barrier means that the Fermi level lies in the band, and its size is rough", "VASP supplied the band edges' small steps from the k-mesh to the true extrema, and the spin–orbit shift"], "caution": "Some of these results are doubtful; see the notes after them.", "electron_barrier_eV": 0.79, "hole_barrier_eV": 1.21, "hse06_band_gap_eV": 1.99, "interface_energy_J_per_m2": 1.95, "interface_energy_with_no_reservoir_J_per_m2": 2.68, "values_are": "means over the cells", "cells_without_a_result": 0, "barrier_standard_error_eV": 0.13, "barrier_standard_error_is": "from these cells' scatter", "chemical_potentials_against_the_elements_eV": {"Al": -0.63, "As": -0.63, "V": -0.55, "Co": -0.55, "Si": -0.55}, "cells": [{"contact_face": "(011)", "contact_strains_percent": [5.2, -4.2], "area_angstrom2": 45.6, "formula": "Al24As26Co16Si16V18", "electron_barrier_eV": 0.61, "hole_barrier_eV": 1.38, "interface_energy_J_per_m2": 1.61, "k_mesh": [6, 4, 1], "largest_force_eV_per_angstrom": 0.072, "relaxation_settled": true, "thickest_mixed_layer_angstrom": 0.0, "contact_atoms": 50, "contact_atoms_over_3.6_angstrom_from_the_semiconductors": 30, "structure_from_the_learned_potential": {"lattice_angstrom": [[0.0, 5.676, 0.0], [-8.028, 0.0, 0.0], [-3.661, -2.829, 37.689]], "species": ["V", "V", "V", "V", "Co", "Co", "Si", "Si", "Co", "Co", "Si", "Si", "V", "V", "V", "Al", "As", "As", "As", "As", "Al", "Al", "Al", "Al", "As", "As", "Al", "As", "Al", "As", "Al", "As", "Al", "As", "Al", "As", "Al", "As", "Al", "As", "Al", "As", "Al", "As", "Al", "As", "Al", "As", "Al", "As", "Al", "As", "Al", "As", "As", "As", "Al", "Al", "Al", "Al", "As", "As", "As", "As", "Al", "V", "V", "V", "Si", "Si", "Co", "Co", "Si", "Si", "Co", "Co", "V", "V", "V", "V", "Co", "Co", "Si", "Si", "Si", "Si", "Co", "Co", "V", "V", "V", "V", "Co", "Co", "Si", "Si", "Si", "Si", "Co", "Co"], "cartesian_positions_angstrom": [[-0.374, 2.592, -15.925], [-4.387, 5.808, -15.906], [-3.496, 2.926, -15.539], [-7.495, 5.464, -15.499], [-1.993, 0.82, -14.746], [-6.018, 1.889, -14.609], [-5.606, 4.046, -14.606], [-1.606, 4.289, -14.607], [-3.629, 4.829, -13.788], [-7.684, 3.687, -13.663], [-0.049, 1.43, -13.637], [-3.961, 1.348, -13.608], [-6.138, 5.613, -12.899], [-2.035, 2.694, -12.671], [-1.699, 5.649, -12.428], [-5.972, 2.671, -12.249], [-3.948, 4.059, -11.695], [-0.123, 3.936, -11.454], [-2.029, 1.526, -10.252], [-5.993, 1.366, -10.111], [-3.952, 5.7, -9.927], [-0.027, 5.788, -9.92], [-6.024, 2.835, -8.054], [-1.99, 2.814, -8.058], [-0.011, 4.259, -8.003], [-3.994, 4.227, -7.994], [-4.014, 0.0, -6.021], [-6.021, 1.419, -6.021], [0.0, 0.0, -6.021], [-2.007, 1.419, -6.021], [-2.007, 2.838, -4.014], [-4.014, 4.257, -4.014], [-6.021, 2.838, -4.014], [0.0, 4.257, -4.014], [0.0, 0.0, -2.007], [-2.007, 1.419, -2.007], [-4.014, 0.0, -2.007], [-6.021, 1.419, -2.007], [-6.021, 2.838, 0.0], [0.0, 4.257, 0.0], [-2.007, 2.838, 0.0], [-4.014, 4.257, 0.0], [-4.014, 0.0, 2.007], [-6.021, 1.419, 2.007], [0.0, 0.0, 2.007], [-2.007, 1.419, 2.007], [-2.007, 2.838, 4.014], [-4.014, 4.257, 4.014], [-6.021, 2.838, 4.014], [0.0, 4.257, 4.014], [0.0, 0.0, 6.021], [-2.007, 1.419, 6.021], [-4.014, 0.0, 6.021], [-6.021, 1.419, 6.021], [-4.028, 4.227, 7.994], [-8.013, 4.259, 8.002], [-6.035, 2.816, 8.056], [-2.0, 2.838, 8.052], [-7.996, 5.795, 9.917], [-4.068, 5.705, 9.924], [-2.029, 1.367, 10.115], [-5.992, 1.53, 10.251], [-7.906, 3.938, 11.446], [-4.083, 4.064, 11.692], [-2.06, 2.676, 12.252], [-6.338, 5.656, 12.428], [-5.992, 2.698, 12.669], [-1.876, 5.615, 12.857], [-4.058, 1.352, 13.603], [-7.987, 1.441, 13.629], [-0.343, 3.702, 13.658], [-4.4, 4.836, 13.783], [-2.415, 4.065, 14.592], [-6.42, 4.298, 14.601], [-2.013, 1.902, 14.607], [-6.032, 0.831, 14.738], [-0.522, 5.477, 15.495], [-4.526, 2.94, 15.528], [-3.639, 5.817, 15.904], [-7.649, 2.602, 15.922], [-2.158, 3.648, 16.736], [-6.182, 4.785, 16.752], [-1.742, 1.481, 16.848], [-5.744, 1.272, 16.91], [-4.178, 4.149, 17.684], [-0.169, 4.29, 17.682], [-7.797, 0.807, 17.837], [-3.754, 1.954, 17.834], [-2.255, 5.465, 18.594], [-6.271, 2.97, 18.582], [-5.416, 5.805, 19.102], [-1.402, 2.627, 19.091], [-3.888, 3.645, 19.844], [-7.933, 4.792, 19.85], [-3.49, 1.452, 20.001], [-7.505, 1.312, 19.999], [-5.939, 4.107, 20.772], [-1.916, 4.318, 20.836], [-1.501, 0.81, 20.94], [-5.506, 1.945, 20.93]]}, "structure_relaxed_in_r2scan": {"lattice_angstrom": [[0.0, 5.676, 0.0], [-8.028, 0.0, 0.0], [-3.603, -2.824, 37.719]], "species": ["V", "V", "V", "V", "Co", "Co", "Si", "Si", "Co", "Co", "Si", "Si", "V", "V", "V", "Al", "As", "As", "As", "As", "Al", "Al", "Al", "Al", "As", "As", "Al", "As", "Al", "As", "Al", "As", "Al", "As", "Al", "As", "Al", "As", "Al", "As", "Al", "As", "Al", "As", "Al", "As", "Al", "As", "Al", "As", "Al", "As", "Al", "As", "As", "As", "Al", "Al", "Al", "Al", "As", "As", "As", "As", "Al", "V", "V", "V", "Si", "Si", "Co", "Co", "Si", "Si", "Co", "Co", "V", "V", "V", "V", "Co", "Co", "Si", "Si", "Si", "Si", "Co", "Co", "V", "V", "V", "V", "Co", "Co", "Si", "Si", "Si", "Si", "Co", "Co"], "cartesian_positions_angstrom": [[-0.397, 2.587, -15.94], [-4.417, 5.811, -15.916], [-3.52, 2.93, -15.555], [-7.498, 5.454, -15.519], [-1.991, 0.809, -14.777], [-6.0, 1.89, -14.63], [-5.6, 4.038, -14.607], [-1.593, 4.275, -14.634], [-3.587, 4.801, -13.801], [-7.702, 3.673, -13.643], [-0.059, 1.432, -13.677], [-3.944, 1.327, -13.633], [-6.17, 5.602, -12.975], [-2.062, 2.679, -12.664], [-1.723, 5.666, -12.454], [-5.965, 2.684, -12.267], [-3.966, 4.079, -11.692], [-0.13, 3.959, -11.451], [-2.043, 1.526, -10.246], [-5.999, 1.399, -10.091], [-3.97, 5.706, -9.914], [-0.029, 5.792, -9.919], [-6.025, 2.848, -8.06], [-1.983, 2.81, -8.075], [-0.01, 4.268, -7.989], [-3.991, 4.226, -7.979], [-4.014, 0.0, -6.021], [-6.021, 1.419, -6.021], [0.0, 0.0, -6.021], [-2.007, 1.419, -6.021], [-2.007, 2.838, -4.014], [-4.014, 4.257, -4.014], [-6.021, 2.838, -4.014], [0.0, 4.257, -4.014], [0.0, 0.0, -2.007], [-2.007, 1.419, -2.007], [-4.014, 0.0, -2.007], [-6.021, 1.419, -2.007], [-6.021, 2.838, 0.0], [0.0, 4.257, 0.0], [-2.007, 2.838, 0.0], [-4.014, 4.257, 0.0], [-4.014, 0.0, 2.007], [-6.021, 1.419, 2.007], [0.0, 0.0, 2.007], [-2.007, 1.419, 2.007], [-2.007, 2.838, 4.014], [-4.014, 4.257, 4.014], [-6.021, 2.838, 4.014], [0.0, 4.257, 4.014], [0.0, 0.0, 6.021], [-2.007, 1.419, 6.021], [-4.014, 0.0, 6.021], [-6.021, 1.419, 6.021], [-4.039, 4.225, 7.976], [-8.019, 4.268, 7.988], [-6.047, 2.811, 8.073], [-2.005, 2.85, 8.058], [-8.004, 5.797, 9.913], [-4.063, 5.71, 9.909], [-2.035, 1.402, 10.087], [-5.989, 1.531, 10.244], [-7.91, 3.963, 11.444], [-4.068, 4.085, 11.686], [-2.073, 2.686, 12.262], [-6.322, 5.675, 12.448], [-5.978, 2.689, 12.658], [-1.874, 5.61, 12.953], [-4.095, 1.338, 13.624], [-7.987, 1.442, 13.666], [-0.339, 3.684, 13.636], [-4.456, 4.815, 13.788], [-2.445, 4.053, 14.594], [-6.448, 4.286, 14.626], [-2.044, 1.904, 14.624], [-6.056, 0.82, 14.767], [-0.546, 5.466, 15.508], [-4.522, 2.94, 15.544], [-3.635, 5.821, 15.906], [-7.654, 2.601, 15.93], [-2.148, 3.617, 16.722], [-6.174, 4.796, 16.761], [-1.724, 1.463, 16.863], [-5.743, 1.276, 16.927], [-4.16, 4.162, 17.69], [-0.164, 4.281, 17.695], [-7.782, 0.786, 17.872], [-3.745, 1.963, 17.844], [-2.234, 5.464, 18.616], [-6.253, 2.972, 18.588], [-5.406, 5.811, 19.12], [-1.398, 2.626, 19.09], [-3.876, 3.625, 19.835], [-7.912, 4.8, 19.864], [-3.467, 1.443, 20.012], [-7.499, 1.325, 20.017], [-5.913, 4.114, 20.78], [-1.905, 4.303, 20.844], [-1.481, 0.78, 20.986], [-5.483, 1.959, 20.947]]}}, {"contact_face": "(100)", "contact_strains_percent": [2.7, -6.8], "area_angstrom2": 68.4, "formula": "Al41As39Co31Si30V24", "electron_barrier_eV": 0.71, "hole_barrier_eV": 1.28, "interface_energy_J_per_m2": 2.04, "rough_electron_barriers_at_the_semiconductors_upper_and_lower_faces_from_the_field_in_its_middle_eV": [0.58, 0.85], "k_mesh": [4, 4, 1], "largest_force_eV_per_angstrom": 0.093, "relaxation_settled": true, "thickest_mixed_layer_angstrom": 0.0, "contact_atoms": 85, "contact_atoms_over_3.6_angstrom_from_the_semiconductors": 55, "structure_from_the_learned_potential": {"lattice_angstrom": [[4.014, 5.676, 0.0], [-8.028, 5.676, 0.0], [4.647, -1.841, 40.797]], "species": ["Co", "Co", "Co", "V", "V", "V", "V", "V", "V", "Co", "Co", "Co", "Si", "Si", "Si", "Si", "Si", "Si", "Co", "Co", "Co", "Al", "Al", "Al", "Al", "As", "As", "As", "As", "As", "As", "Al", "Al", "Al", "Al", "Al", "Al", "As", "As", "As", "Al", "As", "Al", "As", "Al", "As", "Al", "As", "Al", "As", "Al", "As", "Al", "As", "Al", "As", "Al", "As", "Al", "As", "Al", "As", "Al", "As", "Al", "As", "Al", "As", "Al", "As", "Al", "As", "Al", "As", "Al", "As", "Al", "As", "Al", "As", "Al", "As", "As", "As", "As", "Al", "Al", "Al", "Al", "Al", "As", "Al", "As", "As", "Al", "As", "As", "As", "Al", "Al", "Al", "Co", "Co", "Co", "Co", "Si", "Si", "Si", "Si", "Si", "Si", "Co", "Co", "Co", "V", "V", "V", "V", "V", "V", "Co", "Co", "Co", "Si", "Si", "Si", "Si", "Si", "Si", "Co", "Co", "Co", "V", "V", "V", "V", "V", "V", "Co", "Co", "Co", "Si", "Si", "Si", "Si", "Si", "Si", "Co", "Co", "Co", "V", "V", "V", "V", "V", "V", "Co", "Co", "Co", "Si", "Si", "Si", "Si", "Si", "Si"], "cartesian_positions_angstrom": [[-2.281, 4.273, -16.639], [0.385, 2.334, -16.59], [-4.926, 6.114, -16.56], [2.725, 5.721, -16.023], [0.114, 7.549, -15.971], [-2.581, 9.47, -15.847], [-2.469, 6.717, -15.642], [0.184, 4.851, -15.665], [-5.232, 8.656, -15.587], [-1.564, 2.639, -14.905], [-6.703, 6.372, -14.737], [-4.086, 4.378, -14.715], [-4.522, 6.54, -14.341], [-1.955, 4.669, -14.356], [0.512, 2.71, -14.348], [-4.23, 10.487, -14.133], [1.533, 6.591, -14.052], [-1.262, 8.157, -14.033], [-0.528, 6.108, -13.625], [-3.472, 8.348, -13.569], [1.625, 4.454, -13.484], [-6.028, 4.69, -13.141], [-5.802, 7.814, -12.598], [-1.866, 2.798, -12.319], [-2.436, 6.67, -12.283], [-3.819, 4.388, -12.082], [-0.13, 4.563, -11.941], [-4.439, 9.808, -11.881], [-6.041, 7.043, -10.188], [2.035, 7.164, -10.138], [-2.001, 7.111, -9.916], [-4.053, 11.364, -9.986], [-3.995, 5.715, -9.901], [0.031, 5.779, -9.865], [-6.027, 8.471, -8.088], [-1.972, 2.828, -8.058], [-2.038, 8.554, -7.982], [-4.049, 9.928, -8.016], [-4.012, 4.212, -8.003], [0.035, 4.232, -7.99], [-4.014, 5.676, -6.021], [-2.007, 7.095, -6.021], [-8.028, 5.676, -6.021], [-6.021, 7.095, -6.021], [0.0, 5.676, -6.021], [-2.007, 1.419, -6.021], [-2.007, 8.514, -4.014], [-4.014, 4.257, -4.014], [-6.021, 8.514, -4.014], [-4.014, 9.934, -4.014], [-2.007, 2.838, -4.014], [0.0, 4.257, -4.014], [-4.014, 5.676, -2.007], [-2.007, 7.095, -2.007], [0.0, 0.0, -2.007], [-6.021, 7.095, -2.007], [0.0, 5.676, -2.007], [-2.007, 1.419, -2.007], [-2.007, 8.514, 0.0], [-4.014, 4.257, 0.0], [-6.021, 8.514, 0.0], [-4.014, 9.934, 0.0], [-2.007, 2.838, 0.0], [0.0, 4.257, 0.0], [-4.014, 5.676, 2.007], [-2.007, 7.095, 2.007], [-8.028, 5.676, 2.007], [-6.021, 7.095, 2.007], [0.0, 5.676, 2.007], [-2.007, 1.419, 2.007], [-2.007, 8.514, 4.014], [-4.014, 4.257, 4.014], [2.007, 2.838, 4.014], [-4.014, 9.934, 4.014], [-2.007, 2.838, 4.014], [0.0, 4.257, 4.014], [-4.014, 5.676, 6.021], [-2.007, 7.095, 6.021], [-8.028, 5.676, 6.021], [-6.021, 7.095, 6.021], [0.0, 5.676, 6.021], [-2.007, 1.419, 6.021], [-3.992, 4.16, 7.942], [-4.013, 9.901, 7.974], [-0.032, 4.275, 8.061], [-6.044, 8.536, 8.007], [-2.02, 8.475, 8.073], [-1.987, 2.788, 8.079], [-3.939, 5.578, 9.861], [-4.08, 11.353, 9.904], [-5.973, 7.048, 9.968], [-0.035, 5.696, 10.07], [1.971, 7.117, 10.187], [-2.036, 7.208, 10.234], [-4.279, 7.581, 11.764], [-4.141, 10.082, 11.959], [-0.047, 4.193, 12.02], [-3.928, 4.622, 12.11], [-6.787, 6.531, 12.572], [-1.807, 8.738, 12.566], [-1.832, 1.94, 12.682], [2.072, 4.751, 13.459], [-2.05, 4.286, 13.596], [-4.727, 6.344, 13.658], [0.27, 2.653, 13.733], [-2.575, 6.495, 14.117], [-5.451, 8.375, 14.164], [-0.037, 4.915, 14.277], [-3.52, 2.79, 14.474], [-0.682, 0.706, 14.517], [-5.974, 4.773, 14.573], [-1.651, 8.346, 14.97], [1.212, 6.501, 15.077], [-4.065, 9.994, 15.133], [-1.238, 2.99, 15.748], [-6.578, 6.798, 15.772], [-3.822, 4.921, 15.775], [1.415, 3.88, 16.052], [-3.954, 7.598, 16.052], [-1.317, 5.754, 16.131], [0.316, 8.1, 16.747], [3.064, 6.156, 16.781], [-2.269, 9.972, 16.833], [0.91, 6.027, 17.266], [-1.796, 7.89, 17.285], [-4.423, 9.756, 17.314], [-2.444, 4.083, 17.605], [-5.097, 6.01, 17.608], [0.232, 2.235, 17.583], [-0.308, 4.301, 18.082], [-2.976, 6.161, 18.114], [-5.664, 8.066, 18.094], [-1.939, 1.974, 18.777], [-4.606, 3.875, 18.805], [-7.278, 5.78, 18.789], [-0.559, 6.769, 19.117], [-3.239, 8.635, 19.149], [2.106, 4.875, 19.109], [-2.174, 4.451, 19.839], [-4.856, 6.363, 19.842], [0.477, 2.58, 19.825], [-0.054, 4.642, 20.336], [-2.72, 6.512, 20.351], [-5.425, 8.426, 20.338], [-3.386, 2.741, 20.633], [-6.07, 4.642, 20.626], [-0.74, 0.865, 20.621], [1.151, 6.352, 21.141], [-1.501, 8.242, 21.12], [-4.2, 10.155, 21.104], [-1.222, 2.983, 21.874], [-3.886, 4.855, 21.859], [-6.61, 6.769, 21.842], [-1.263, 5.733, 22.2], [-3.94, 7.663, 22.158], [1.389, 3.872, 22.19], [0.379, 8.078, 22.881], [-2.305, 9.954, 22.841], [3.032, 6.194, 22.866], [0.903, 6.012, 23.392], [-1.771, 7.86, 23.335], [-4.438, 9.791, 23.315], [-2.414, 4.102, 23.756], [-5.117, 6.035, 23.643], [0.228, 2.201, 23.744]]}, "structure_relaxed_in_r2scan": {"lattice_angstrom": [[4.014, 5.676, 0.0], [-8.028, 5.676, 0.0], [4.648, -1.826, 40.812]], "species": ["Co", "Co", "Co", "V", "V", "V", "V", "V", "V", "Co", "Co", "Co", "Si", "Si", "Si", "Si", "Si", "Si", "Co", "Co", "Co", "Al", "Al", "Al", "Al", "As", "As", "As", "As", "As", "As", "Al", "Al", "Al", "Al", "Al", "Al", "As", "As", "As", "Al", "As", "Al", "As", "Al", "As", "Al", "As", "Al", "As", "Al", "As", "Al", "As", "Al", "As", "Al", "As", "Al", "As", "Al", "As", "Al", "As", "Al", "As", "Al", "As", "Al", "As", "Al", "As", "Al", "As", "Al", "As", "Al", "As", "Al", "As", "Al", "As", "As", "As", "As", "Al", "Al", "Al", "Al", "Al", "As", "Al", "As", "As", "Al", "As", "As", "As", "Al", "Al", "Al", "Co", "Co", "Co", "Co", "Si", "Si", "Si", "Si", "Si", "Si", "Co", "Co", "Co", "V", "V", "V", "V", "V", "V", "Co", "Co", "Co", "Si", "Si", "Si", "Si", "Si", "Si", "Co", "Co", "Co", "V", "V", "V", "V", "V", "V", "Co", "Co", "Co", "Si", "Si", "Si", "Si", "Si", "Si", "Co", "Co", "Co", "V", "V", "V", "V", "V", "V", "Co", "Co", "Co", "Si", "Si", "Si", "Si", "Si", "Si"], "cartesian_positions_angstrom": [[-2.294, 4.243, -16.631], [0.396, 2.312, -16.591], [-4.925, 6.1, -16.562], [2.713, 5.714, -16.013], [0.113, 7.53, -15.963], [-2.594, 9.448, -15.833], [-2.48, 6.711, -15.637], [0.186, 4.831, -15.639], [-5.225, 8.655, -15.586], [-1.542, 2.623, -14.88], [-6.687, 6.348, -14.73], [-4.119, 4.41, -14.749], [-4.525, 6.558, -14.329], [-1.98, 4.643, -14.364], [0.532, 2.678, -14.345], [-4.243, 10.492, -14.129], [1.504, 6.608, -14.016], [-1.236, 8.156, -14.02], [-0.54, 6.08, -13.644], [-3.478, 8.362, -13.584], [1.623, 4.446, -13.498], [-6.051, 4.668, -13.115], [-5.77, 7.848, -12.592], [-1.886, 2.802, -12.322], [-2.423, 6.671, -12.331], [-3.832, 4.391, -12.081], [-0.147, 4.562, -11.952], [-4.448, 9.838, -11.859], [-6.034, 7.067, -10.173], [2.047, 7.185, -10.126], [-2.011, 7.099, -9.921], [-4.037, 11.384, -9.98], [-4.009, 5.706, -9.905], [0.045, 5.785, -9.884], [-6.021, 8.48, -8.092], [-1.975, 2.842, -8.058], [-2.045, 8.546, -7.999], [-4.044, 9.939, -8.012], [-4.022, 4.21, -7.992], [0.038, 4.243, -7.989], [-4.014, 5.676, -6.021], [-2.007, 7.095, -6.021], [-8.028, 5.676, -6.021], [-6.021, 7.095, -6.021], [0.0, 5.676, -6.021], [-2.007, 1.419, -6.021], [-2.007, 8.514, -4.014], [-4.014, 4.257, -4.014], [-6.021, 8.514, -4.014], [-4.014, 9.934, -4.014], [-2.007, 2.838, -4.014], [0.0, 4.257, -4.014], [-4.014, 5.676, -2.007], [-2.007, 7.095, -2.007], [0.0, 0.0, -2.007], [-6.021, 7.095, -2.007], [0.0, 5.676, -2.007], [-2.007, 1.419, -2.007], [-2.007, 8.514, 0.0], [-4.014, 4.257, 0.0], [-6.021, 8.514, 0.0], [-4.014, 9.934, 0.0], [-2.007, 2.838, 0.0], [0.0, 4.257, 0.0], [-4.014, 5.676, 2.007], [-2.007, 7.095, 2.007], [-8.028, 5.676, 2.007], [-6.021, 7.095, 2.007], [0.0, 5.676, 2.007], [-2.007, 1.419, 2.007], [-2.007, 8.514, 4.014], [-4.014, 4.257, 4.014], [2.007, 2.838, 4.014], [-4.014, 9.934, 4.014], [-2.007, 2.838, 4.014], [0.0, 4.257, 4.014], [-4.014, 5.676, 6.021], [-2.007, 7.095, 6.021], [-8.028, 5.676, 6.021], [-6.021, 7.095, 6.021], [0.0, 5.676, 6.021], [-2.007, 1.419, 6.021], [-3.975, 4.175, 7.948], [-3.999, 9.909, 7.962], [-0.018, 4.272, 8.043], [-6.027, 8.545, 8.005], [-2.004, 8.485, 8.082], [-1.975, 2.786, 8.088], [-3.918, 5.606, 9.872], [-4.066, 11.351, 9.903], [-5.964, 7.055, 9.938], [-0.029, 5.687, 10.057], [1.977, 7.112, 10.179], [-2.005, 7.218, 10.222], [-4.364, 7.591, 11.797], [-4.091, 10.069, 11.953], [0.003, 4.183, 12.012], [-3.937, 4.65, 12.117], [-6.819, 6.502, 12.7], [-1.79, 8.708, 12.559], [-1.845, 1.898, 12.703], [2.056, 4.77, 13.422], [-2.045, 4.282, 13.563], [-4.731, 6.34, 13.689], [0.227, 2.667, 13.732], [-2.57, 6.498, 14.117], [-5.456, 8.397, 14.18], [-0.042, 4.924, 14.265], [-3.491, 2.785, 14.484], [-0.711, 0.701, 14.554], [-5.984, 4.76, 14.581], [-1.62, 8.351, 14.948], [1.203, 6.494, 15.09], [-4.078, 10.009, 15.123], [-1.215, 2.994, 15.746], [-6.589, 6.806, 15.752], [-3.815, 4.918, 15.763], [1.399, 3.883, 16.058], [-3.972, 7.598, 16.043], [-1.304, 5.749, 16.128], [0.323, 8.094, 16.751], [3.056, 6.154, 16.806], [-2.286, 9.965, 16.822], [0.903, 6.019, 17.281], [-1.798, 7.887, 17.275], [-4.438, 9.75, 17.311], [-2.448, 4.09, 17.612], [-5.112, 6.0, 17.602], [0.234, 2.23, 17.594], [-0.32, 4.289, 18.101], [-2.992, 6.164, 18.105], [-5.669, 8.054, 18.096], [-1.945, 1.971, 18.789], [-4.62, 3.862, 18.801], [-7.286, 5.768, 18.789], [-0.56, 6.772, 19.127], [-3.234, 8.642, 19.152], [2.107, 4.873, 19.127], [-2.184, 4.456, 19.847], [-4.856, 6.356, 19.842], [0.48, 2.579, 19.837], [-0.06, 4.641, 20.346], [-2.724, 6.518, 20.348], [-5.42, 8.42, 20.34], [-3.392, 2.74, 20.644], [-6.074, 4.64, 20.634], [-0.735, 0.863, 20.636], [1.154, 6.35, 21.15], [-1.507, 8.242, 21.13], [-4.202, 10.15, 21.122], [-1.224, 2.99, 21.877], [-3.89, 4.864, 21.866], [-6.596, 6.769, 21.851], [-1.273, 5.732, 22.211], [-3.943, 7.654, 22.168], [1.388, 3.865, 22.196], [0.371, 8.067, 22.893], [-2.316, 9.954, 22.852], [3.022, 6.177, 22.89], [0.896, 6.007, 23.399], [-1.773, 7.871, 23.348], [-4.443, 9.781, 23.338], [-2.421, 4.093, 23.767], [-5.113, 6.03, 23.671], [0.219, 2.198, 23.742]]}}, {"contact_face": "(101)", "contact_strains_percent": [3.0, -6.8], "area_angstrom2": 91.1, "formula": "Al58As57Co36Si30V24", "electron_barrier_eV": 1.04, "hole_barrier_eV": 0.95, "interface_energy_J_per_m2": 2.19, "rough_electron_barriers_at_the_semiconductors_upper_and_lower_faces_from_the_field_in_its_middle_eV": [1.2, 0.88], "k_mesh": [4, 4, 1], "largest_force_eV_per_angstrom": 0.103, "relaxation_settled": true, "thickest_mixed_layer_angstrom": 0.0, "contact_atoms": 90, "contact_atoms_over_3.6_angstrom_from_the_semiconductors": 45, "structure_from_the_learned_potential": {"lattice_angstrom": [[8.028, 5.676, 0.0], [-8.028, 5.676, 0.0], [-3.038, -1.514, 39.72]], "species": ["V", "V", "Si", "V", "Si", "V", "Si", "V", "V", "Co", "Co", "Co", "Si", "Si", "Co", "Co", "Si", "Co", "Si", "Co", "Si", "Si", "Co", "Co", "Co", "Co", "Co", "Al", "Al", "Al", "Al", "Al", "As", "Al", "As", "As", "As", "As", "As", "As", "Al", "Al", "As", "Al", "Al", "Al", "Al", "Al", "Al", "As", "As", "As", "As", "Al", "As", "Al", "As", "Al", "As", "Al", "As", "Al", "As", "Al", "As", "Al", "As", "Al", "As", "Al", "As", "Al", "As", "Al", "As", "Al", "As", "Al", "As", "Al", "As", "Al", "As", "Al", "As", "Al", "As", "Al", "As", "Al", "As", "Al", "As", "Al", "As", "Al", "As", "Al", "As", "Al", "As", "Al", "As", "Al", "As", "Al", "As", "Al", "As", "As", "As", "As", "As", "Al", "Al", "Al", "Al", "Al", "As", "Al", "Al", "Al", "As", "As", "As", "As", "Al", "Al", "Al", "As", "As", "As", "Al", "As", "As", "Al", "As", "As", "Al", "Al", "Al", "As", "Co", "Co", "Co", "Co", "Si", "Si", "Si", "Co", "Co", "Si", "Co", "Co", "Si", "Co", "Si", "Co", "Co", "Co", "V", "V", "V", "Si", "Si", "V", "Si", "V", "V", "V", "V", "V", "Si", "Si", "Si", "V", "V", "V", "Co", "Co", "Co", "Si", "Si", "Si", "Co", "Co", "Co", "Co", "Co", "Co", "Si", "Si", "Si", "Co", "Co", "Co", "V", "V", "V", "Si", "Si", "Si", "V", "V", "V"], "cartesian_positions_angstrom": [[2.699, 8.231, -16.045], [0.026, 10.002, -15.992], [-0.28, 1.094, -16.016], [5.326, 6.25, -15.958], [-5.58, 5.042, -15.812], [1.138, 3.173, -15.935], [-2.886, 3.063, -15.814], [-1.463, 5.11, -15.81], [-4.097, 7.138, -15.723], [1.196, 5.835, -15.462], [3.61, 4.198, -15.335], [-1.499, 7.777, -15.267], [0.638, 7.973, -14.668], [-2.193, 9.79, -14.702], [-6.548, 6.685, -14.664], [-3.78, 4.701, -14.573], [3.187, 6.264, -14.542], [-1.178, 2.389, -14.48], [-0.026, 4.206, -14.089], [7.402, 5.578, -13.998], [2.525, 2.849, -13.917], [-2.425, 6.318, -13.833], [4.215, 8.068, -13.8], [1.86, 9.723, -13.734], [-3.354, 8.307, -13.489], [-0.253, 6.31, -13.468], [1.925, 4.859, -13.253], [5.348, 6.133, -13.06], [-4.83, 6.328, -13.086], [0.465, 1.566, -12.605], [1.852, 7.455, -12.503], [-1.868, 2.984, -12.225], [-4.269, 4.043, -12.209], [-1.376, 7.984, -12.138], [0.042, 10.033, -12.151], [3.921, 4.304, -12.014], [0.023, 4.713, -11.73], [-6.074, 7.11, -10.323], [6.084, 7.127, -10.12], [2.067, 7.158, -10.024], [-4.036, 5.661, -10.134], [0.038, 11.29, -10.01], [-2.026, 7.1, -9.928], [4.042, 5.679, -9.986], [0.046, 5.858, -9.63], [2.026, 2.775, -8.122], [-2.022, 2.816, -8.057], [2.035, 8.55, -8.022], [-2.041, 8.537, -7.982], [-4.005, 4.291, -8.076], [-0.006, 9.91, -8.009], [3.994, 4.251, -8.01], [0.021, 4.161, -7.935], [-4.014, 5.676, -6.021], [2.007, 7.095, -6.021], [0.0, 0.0, -6.021], [-2.007, 7.095, -6.021], [0.0, 5.676, -6.021], [-2.007, 1.419, -6.021], [4.014, 5.676, -6.021], [2.007, 1.419, -6.021], [-2.007, 8.514, -4.014], [-4.014, 4.257, -4.014], [2.007, 2.838, -4.014], [0.0, 9.934, -4.014], [2.007, 8.514, -4.014], [0.0, 4.257, -4.014], [-2.007, 2.838, -4.014], [4.014, 4.257, -4.014], [0.0, 0.0, -2.007], [-2.007, 7.095, -2.007], [4.014, 5.676, -2.007], [2.007, 1.419, -2.007], [-4.014, 5.676, -2.007], [2.007, 7.095, -2.007], [0.0, 5.676, -2.007], [-2.007, 1.419, -2.007], [2.007, 2.838, 0.0], [0.0, 9.934, 0.0], [-2.007, 2.838, 0.0], [4.014, 4.257, 0.0], [-2.007, 8.514, 0.0], [-4.014, 4.257, 0.0], [2.007, 8.514, 0.0], [0.0, 4.257, 0.0], [4.014, 5.676, 2.007], [2.007, 1.419, 2.007], [0.0, 5.676, 2.007], [-2.007, 1.419, 2.007], [0.0, 0.0, 2.007], [-2.007, 7.095, 2.007], [-4.014, 5.676, 2.007], [2.007, 7.095, 2.007], [-2.007, 2.838, 4.014], [4.014, 4.257, 4.014], [2.007, 8.514, 4.014], [0.0, 4.257, 4.014], [2.007, 2.838, 4.014], [0.0, 9.934, 4.014], [-2.007, 8.514, 4.014], [-4.014, 4.257, 4.014], [0.0, 5.676, 6.021], [-2.007, 1.419, 6.021], [-4.014, 5.676, 6.021], [2.007, 7.095, 6.021], [4.014, 5.676, 6.021], [2.007, 1.419, 6.021], [0.0, 0.0, 6.021], [-2.007, 7.095, 6.021], [-0.02, 4.248, 8.03], [-4.032, 4.28, 8.036], [4.021, 4.255, 8.037], [0.022, 9.945, 8.063], [-2.022, 2.842, 8.017], [2.011, 8.514, 8.017], [-2.001, 8.529, 8.024], [2.001, 2.844, 8.034], [-4.121, 5.754, 10.026], [1.993, 6.97, 9.934], [-0.051, 5.654, 10.05], [4.06, 5.653, 10.067], [0.079, 11.391, 10.074], [6.075, 7.057, 9.983], [-2.052, 7.07, 10.018], [-6.044, 7.266, 10.137], [-4.059, 4.077, 11.783], [-1.928, 2.908, 11.872], [1.976, 8.326, 11.918], [-2.033, 8.579, 11.913], [0.043, 9.853, 12.036], [4.117, 4.404, 12.192], [-0.118, 4.525, 12.211], [1.972, 3.139, 12.236], [-6.374, 6.7, 13.592], [-1.819, 1.766, 14.021], [-4.45, 3.792, 14.153], [2.033, 7.433, 14.3], [-1.774, 7.881, 14.328], [0.014, 10.257, 14.497], [4.872, 5.344, 14.571], [-0.888, 5.511, 14.632], [2.112, 4.304, 14.78], [-5.601, 5.486, 15.313], [0.167, 1.321, 15.335], [-2.495, 3.554, 15.445], [0.17, 7.811, 15.673], [-3.408, 5.535, 15.685], [-0.372, 3.379, 15.842], [2.271, 1.896, 15.874], [-1.88, 9.502, 15.893], [3.015, 6.022, 15.886], [1.559, 9.397, 16.442], [0.69, 5.232, 16.497], [3.514, 3.572, 16.531], [4.335, 7.701, 16.52], [-2.138, 7.146, 16.536], [7.078, 5.653, 16.693], [-4.397, 4.083, 17.175], [-1.541, 2.038, 17.26], [-6.809, 5.8, 17.383], [-1.743, 4.728, 17.615], [-4.33, 6.727, 17.72], [1.04, 2.87, 17.77], [-0.275, 6.806, 17.732], [-2.843, 8.764, 17.87], [4.878, 5.577, 17.842], [2.452, 4.962, 17.857], [2.174, 7.436, 17.892], [-0.434, 9.284, 18.013], [7.373, 6.134, 19.181], [4.612, 8.046, 19.088], [1.931, 9.926, 19.082], [-0.964, 2.968, 19.181], [-3.662, 4.842, 19.156], [-6.244, 6.781, 19.293], [3.23, 3.174, 19.41], [0.492, 5.042, 19.348], [-2.181, 6.901, 19.358], [-2.23, 9.571, 19.872], [3.035, 5.828, 19.848], [0.349, 7.672, 19.799], [5.172, 5.95, 20.338], [2.468, 7.877, 20.381], [-0.11, 9.744, 20.454], [-4.488, 6.371, 20.505], [0.78, 2.633, 20.488], [-1.91, 4.499, 20.431], [-1.626, 1.993, 21.104], [-4.361, 3.928, 21.137], [-6.922, 5.799, 21.202], [-3.284, 8.086, 21.269], [1.996, 4.366, 21.267], [-0.677, 6.211, 21.218], [4.132, 4.454, 21.734], [1.434, 6.428, 21.834], [-1.158, 8.276, 21.851], [6.696, 5.266, 22.235], [3.978, 7.113, 22.236], [1.369, 9.058, 22.344], [-5.188, 5.462, 22.483], [0.126, 1.674, 22.411], [-2.593, 3.509, 22.334], [2.56, 2.266, 22.504], [-0.138, 4.189, 22.519], [-2.753, 6.01, 22.554]]}, "structure_relaxed_in_r2scan": {"lattice_angstrom": [[8.028, 5.676, 0.0], [-8.028, 5.676, 0.0], [-2.995, -1.468, 39.764]], "species": ["V", "V", "Si", "V", "Si", "V", "Si", "V", "V", "Co", "Co", "Co", "Si", "Si", "Co", "Co", "Si", "Co", "Si", "Co", "Si", "Si", "Co", "Co", "Co", "Co", "Co", "Al", "Al", "Al", "Al", "Al", "As", "Al", "As", "As", "As", "As", "As", "As", "Al", "Al", "As", "Al", "Al", "Al", "Al", "Al", "Al", "As", "As", "As", "As", "Al", "As", "Al", "As", "Al", "As", "Al", "As", "Al", "As", "Al", "As", "Al", "As", "Al", "As", "Al", "As", "Al", "As", "Al", "As", "Al", "As", "Al", "As", "Al", "As", "Al", "As", "Al", "As", "Al", "As", "Al", "As", "Al", "As", "Al", "As", "Al", "As", "Al", "As", "Al", "As", "Al", "As", "Al", "As", "Al", "As", "Al", "As", "Al", "As", "As", "As", "As", "As", "Al", "Al", "Al", "Al", "Al", "As", "Al", "Al", "Al", "As", "As", "As", "As", "Al", "Al", "Al", "As", "As", "As", "Al", "As", "As", "Al", "As", "As", "Al", "Al", "Al", "As", "Co", "Co", "Co", "Co", "Si", "Si", "Si", "Co", "Co", "Si", "Co", "Co", "Si", "Co", "Si", "Co", "Co", "Co", "V", "V", "V", "Si", "Si", "V", "Si", "V", "V", "V", "V", "V", "Si", "Si", "Si", "V", "V", "V", "Co", "Co", "Co", "Si", "Si", "Si", "Co", "Co", "Co", "Co", "Co", "Co", "Si", "Si", "Si", "Co", "Co", "Co", "V", "V", "V", "Si", "Si", "Si", "V", "V", "V"], "cartesian_positions_angstrom": [[2.662, 8.208, -16.037], [-0.012, 10.03, -16.006], [-0.319, 1.126, -16.012], [5.304, 6.227, -15.957], [-5.615, 5.029, -15.826], [1.133, 3.225, -15.9], [-2.922, 3.041, -15.852], [-1.52, 5.105, -15.829], [-4.118, 7.115, -15.732], [1.081, 5.902, -15.457], [3.627, 4.151, -15.341], [-1.497, 7.758, -15.289], [0.607, 8.022, -14.634], [-2.187, 9.773, -14.673], [-6.579, 6.674, -14.693], [-3.803, 4.679, -14.611], [3.137, 6.212, -14.589], [-1.229, 2.443, -14.498], [-0.102, 4.252, -14.095], [7.397, 5.592, -14.017], [2.529, 2.801, -13.93], [-2.439, 6.302, -13.84], [4.161, 8.04, -13.839], [1.85, 9.723, -13.731], [-3.376, 8.272, -13.497], [-0.268, 6.33, -13.434], [1.915, 4.805, -13.312], [5.343, 6.142, -13.075], [-4.838, 6.29, -13.126], [0.466, 1.588, -12.632], [1.879, 7.347, -12.54], [-1.899, 2.999, -12.239], [-4.288, 4.005, -12.233], [-1.436, 8.021, -12.148], [0.022, 10.058, -12.164], [3.933, 4.331, -12.043], [0.038, 4.654, -11.736], [-6.077, 7.129, -10.305], [6.067, 7.117, -10.123], [2.082, 7.154, -10.036], [-4.04, 5.665, -10.128], [0.045, 11.302, -10.008], [-2.025, 7.097, -9.932], [4.034, 5.659, -9.985], [0.053, 5.858, -9.658], [2.021, 2.781, -8.116], [-2.019, 2.821, -8.06], [2.039, 8.546, -8.027], [-2.036, 8.531, -7.985], [-4.004, 4.291, -8.074], [-0.004, 9.909, -8.008], [3.997, 4.245, -7.999], [0.018, 4.175, -7.939], [-4.014, 5.676, -6.021], [2.007, 7.095, -6.021], [0.0, 0.0, -6.021], [-2.007, 7.095, -6.021], [0.0, 5.676, -6.021], [-2.007, 1.419, -6.021], [4.014, 5.676, -6.021], [2.007, 1.419, -6.021], [-2.007, 8.514, -4.014], [-4.014, 4.257, -4.014], [2.007, 2.838, -4.014], [0.0, 9.934, -4.014], [2.007, 8.514, -4.014], [0.0, 4.257, -4.014], [-2.007, 2.838, -4.014], [4.014, 4.257, -4.014], [0.0, 0.0, -2.007], [-2.007, 7.095, -2.007], [4.014, 5.676, -2.007], [2.007, 1.419, -2.007], [-4.014, 5.676, -2.007], [2.007, 7.095, -2.007], [0.0, 5.676, -2.007], [-2.007, 1.419, -2.007], [2.007, 2.838, 0.0], [0.0, 9.934, 0.0], [-2.007, 2.838, 0.0], [4.014, 4.257, 0.0], [-2.007, 8.514, 0.0], [-4.014, 4.257, 0.0], [2.007, 8.514, 0.0], [0.0, 4.257, 0.0], [4.014, 5.676, 2.007], [2.007, 1.419, 2.007], [0.0, 5.676, 2.007], [-2.007, 1.419, 2.007], [0.0, 0.0, 2.007], [-2.007, 7.095, 2.007], [-4.014, 5.676, 2.007], [2.007, 7.095, 2.007], [-2.007, 2.838, 4.014], [4.014, 4.257, 4.014], [2.007, 8.514, 4.014], [0.0, 4.257, 4.014], [2.007, 2.838, 4.014], [0.0, 9.934, 4.014], [-2.007, 8.514, 4.014], [-4.014, 4.257, 4.014], [0.0, 5.676, 6.021], [-2.007, 1.419, 6.021], [-4.014, 5.676, 6.021], [2.007, 7.095, 6.021], [4.014, 5.676, 6.021], [2.007, 1.419, 6.021], [0.0, 0.0, 6.021], [-2.007, 7.095, 6.021], [-0.017, 4.25, 8.025], [-4.025, 4.275, 8.029], [4.025, 4.254, 8.032], [0.027, 9.937, 8.053], [-2.013, 2.838, 8.015], [2.019, 8.507, 8.022], [-1.997, 8.525, 8.025], [2.002, 2.848, 8.025], [-4.099, 5.738, 10.02], [2.001, 6.963, 9.937], [-0.043, 5.644, 10.052], [4.068, 5.647, 10.068], [0.076, 11.378, 10.065], [6.08, 7.052, 9.978], [-2.04, 7.064, 10.011], [-6.036, 7.244, 10.111], [-4.047, 4.087, 11.799], [-1.92, 2.897, 11.877], [1.985, 8.345, 11.906], [-2.018, 8.562, 11.915], [0.048, 9.856, 12.048], [4.106, 4.365, 12.18], [-0.108, 4.517, 12.218], [1.953, 3.104, 12.168], [-6.354, 6.685, 13.624], [-1.872, 1.76, 14.034], [-4.394, 3.835, 14.186], [2.046, 7.506, 14.309], [-1.737, 7.876, 14.36], [0.028, 10.228, 14.538], [4.828, 5.333, 14.581], [-0.944, 5.464, 14.679], [2.13, 4.32, 14.767], [-5.583, 5.504, 15.379], [0.13, 1.298, 15.312], [-2.466, 3.555, 15.482], [0.206, 7.871, 15.731], [-3.38, 5.524, 15.761], [-0.358, 3.361, 15.872], [2.213, 1.92, 15.893], [-1.935, 9.48, 15.917], [2.986, 6.063, 15.922], [1.571, 9.475, 16.546], [0.716, 5.192, 16.519], [3.385, 3.621, 16.599], [4.374, 7.685, 16.532], [-2.082, 7.123, 16.58], [6.987, 5.65, 16.651], [-4.35, 4.051, 17.222], [-1.495, 2.027, 17.321], [-6.933, 5.921, 17.391], [-1.733, 4.731, 17.67], [-4.378, 6.701, 17.738], [1.013, 2.891, 17.836], [-0.234, 6.794, 17.758], [-2.907, 8.749, 17.857], [4.833, 5.575, 17.861], [2.424, 5.016, 17.944], [2.201, 7.475, 17.919], [-0.475, 9.293, 17.996], [7.363, 6.156, 19.192], [4.616, 8.057, 19.092], [1.942, 9.97, 19.105], [-0.974, 2.984, 19.257], [-3.66, 4.869, 19.198], [-6.262, 6.794, 19.334], [3.214, 3.194, 19.453], [0.483, 5.061, 19.413], [-2.176, 6.925, 19.374], [-2.248, 9.581, 19.876], [3.036, 5.862, 19.91], [0.34, 7.7, 19.818], [5.177, 5.967, 20.365], [2.466, 7.914, 20.401], [-0.126, 9.771, 20.453], [-4.505, 6.403, 20.532], [0.792, 2.656, 20.53], [-1.91, 4.532, 20.471], [-1.634, 2.014, 21.178], [-4.348, 3.948, 21.171], [-6.949, 5.827, 21.24], [-3.289, 8.117, 21.298], [2.002, 4.394, 21.324], [-0.686, 6.243, 21.261], [4.147, 4.491, 21.778], [1.425, 6.466, 21.851], [-1.154, 8.312, 21.876], [6.701, 5.288, 22.274], [3.978, 7.154, 22.252], [1.362, 9.089, 22.356], [-5.192, 5.491, 22.498], [0.133, 1.706, 22.459], [-2.588, 3.559, 22.375], [2.57, 2.301, 22.578], [-0.142, 4.216, 22.568], [-2.762, 6.052, 22.587]]}}], "notes_on_the_results": {"notes": ["in cell 1 the two interfaces together are rich in the semiconductor's anions, as the search could choose among a face's endings and add atoms; a real contact with fewer to draw on could have another barrier", "the search could add or remove atoms at the chemical potentials given, as if from a reservoir, and the interface energy includes what that gained; had the two crystals been their only source, with pure elements left over, the same cells would give 2.68 J/m², or less if those elements reacted in turn"]}, "run_times": ["structure search with the learned potential PET-MAD, 5 runs (100 to 281 atoms): 599 to 1,529 s each on 16 vCPUs (AMD EPYC, Intel Xeon).", "r²SCAN relaxation in our DFT code, 3 runs (100 to 205 atoms): 74 to 554 s each on 16 vCPUs (AMD EPYC, Intel Xeon).", "r²SCAN single point in our DFT code (100 atoms): 388 s on 16 vCPUs (AMD EPYC).", "r²SCAN single point in our DFT code (165 atoms): 296 s on 16 vCPUs (AMD EPYC).", "r²SCAN single point in our DFT code (205 atoms): 238 s on 60 vCPUs (AMD EPYC)."]}